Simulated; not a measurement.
{"formula": "YCuZn2", "space_group": "Cmcm", "property": "orbital make-up of the electronic states", "method": {"name": "r²SCAN, with Löwdin's projections of the states", "program": "our DFT code", "known_error": "In our tests on 61 crystals, our DFT code and VASP agreed within 0.05 eV on a centre and 1 point on a share nine times in ten, but another choice of orbitals often changes a share by 10 to 60% of itself, and typically moves a centre by 0.1 eV, or by 0.3 for an early metal's d and 0.7 for a metal's p."}, "notes": ["Our DFT code projects the states on free atoms' orbitals, made orthogonal by Löwdin's method, and our own script averages over energy, so counts and shares are approximate.", "A shell's centre is the mean energy of the middle 80% of its filled states, over all its element's atoms, and its marks are the means around their 10% and 90% points. Its count includes its share of the bonds, so a formally empty shell has one too.", "In our tests against measurement (in arXiv:1505.05245 and arXiv:2007.11150), r²SCAN put the d states of Zn and Cd 1.6 to 3.2 eV too high.", "Energies are from the Fermi level, and states are counted down to −12 eV, or −17 for Y 4d and Zn 3d. A shell may have gaps between its marks, so its centre is a mean and needn't be a level. Weight in a distant band can pull a mark far out, and the centre too.", "Densities of states are of both spins, and are converged to about 5%, except beside narrow peaks and in dips. Those at the Fermi level are averaged over about 0.1 eV, so beside a steep edge they take in its tail.", "The d shell of Y is wide enough to take in part of the neighbours' states, so its weight in the filled states and at the Fermi level can be too high."], "caution": "Some of these results are doubtful; see the notes after them.", "structure": {"cell": {"a": 4.208, "b": 9.512, "c": 6.89}, "sites": [["Y", "4c", 0, 0.0737, 0.25], ["Cu", "4c", 0, 0.7824, 0.25], ["Zn", "8f", 0, 0.3617, 0.0593]], "relaxed_in": "r²SCAN", "starting_structure": "a calculated one from the Alexandria database"}, "values": {"filled_shells": {"Y 4d": {"electrons_per_atom": 2.7, "centre_eV": -2.3, "lower_mark_eV": -5.9, "upper_mark_eV": -0.3}, "Cu 3d": {"electrons_per_atom": 9.7, "centre_eV": -3.42, "lower_mark_eV": -4.0, "upper_mark_eV": -2.8}, "Zn 3d": {"electrons_per_atom": 10.0, "centre_eV": -7.38, "lower_mark_eV": -7.7, "upper_mark_eV": -7.0}}, "states_at_the_fermi_level_per_eV_per_atom": 0.48, "mean_states_per_eV_per_atom_in_ranges_from_the_fermi_level": {"−1.5 to 0 eV": 0.45, "−0.3 to 0 eV": 0.46, "0 to 0.3 eV": 0.49, "0 to 1.5 eV": 0.42}, "shares_at_the_fermi_level_percent": {"Y 4d": 49, "Cu 3d": 3, "Zn 3d": 1, "the rest": 47}, "states_at_the_fermi_level_per_eV_per_atom_of_its_element": {"Y 4d": 0.94, "Cu 3d": 0.062, "Zn 3d": 0.011}}, "ground_state": {"method": "r²SCAN", "program": "our DFT code", "energy_above_hull_meV_per_atom": 24, "magnetic_order": "none"}, "notes_on_the_results": {"notes": ["Within 1.5 eV of the Fermi level the density of states, per eV and atom and averaged over about 0.1 eV, is highest (0.59) at +0.40 eV. Within 1.5 eV of the Fermi level it is lowest (0.26) at +0.90 eV.", "The rest of the states lies in shells that aren't named, such as most elements' outer s, or in no orbital, as between the atoms. At the Fermi level it is so large that the named shells are a poor description. Most metals' empty p shells aren't projected on, so their neighbours' counts and shares take in part of that weight."]}, "run_times": {"this_property": ["Our DFT code, r²SCAN single point with density of states (8 atoms, 405 k-points, 2,890-point k-mesh for the density of states): 22 s on 16 vCPUs (AMD EPYC)."]}}